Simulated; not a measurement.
{"formula": "La10In3Te3", "space_group": "P-62m", "property": "magnetic moments under pressure", "method": {"name": "r²SCAN, from cells of slightly less and more volume with the shape and atoms relaxed, at 0 K", "program": "dft", "known_error": "In our tests of r²SCAN on three strongly magnetic metals, the net moment's fall with pressure was within 12% of the measured one in two of them, but three times too small in YFe₂, and in 29 crystals whose d ln m/d ln V was 1 or more, another meta-GGA found no magnetic order in half, and typically differed by a factor of two in the rest."}, "notes": ["The values leave out spin–orbit coupling."], "caution": "Some of these results are doubtful; see the notes after them.", "structure": {"cell": {"a": 9.593, "c": 6.784}, "sites": [["La", "3f", 0.2517, 0, 0], ["La", "3g", 0.7509, 0, 0.5], ["La", "4h", "1/3", "2/3", 0.2594], ["In", "3f", 0.6127, 0, 0], ["Te", "3g", 0.3822, 0, 0.5]], "relaxed_in": "r²SCAN", "starting_structure": "a guess, made by putting other elements into a known structure and scaling its cell"}, "values": {"log_moment_slope_with_log_volume": 1.23, "hydrostatic_bulk_modulus_GPa": 47.2}, "ground_state": {"method": "r²SCAN", "program": "dft", "energy_above_hull_meV_per_atom": 58, "magnetic_order": "ferromagnetic"}, "notes_on_the_results": {"notes": ["With 2% less and more volume (steps of 0.02 in ln V), and the shape and atoms relaxed, in the same magnetic order, the pressure changes by +0.98 and −0.91 GPa, which is a bulk modulus of 47.2 GPa. Each 1% of volume changes a by 0.27% and c by 0.46%.", "The integral of the spin density's size, which is 0.15 μB per atom, changes by −2.20% when squeezed and by +2.71% when stretched, so d ln m/d ln V is 1.23. The net moment changes by +0.041 and −0.024 μB per formula unit.", "Its elastic constants didn't settle whether the structure is mechanically stable, and these results are for it with its symmetry kept.", "The remaining notes are on the crystal's structure and ground state.", "DFT often gives a metal weak moments that the real one lacks, so this one's may not be real.", "In its magnetic order, a distortion shifts atoms by up to 0.03 Å, which is averaged out in the structure that is given."]}, "run_times": {"this_property": ["r²SCAN relaxation in a fixed cell, 5 runs (16 atoms, 216 k-points, spin-polarised): from 2.4 min (4 steps) to 21 min (7 steps) on 16 vCPUs, summing to 48 min."]}}